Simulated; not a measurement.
{"series": "S in place of Si at the grain boundaries of CoSi2 (fluorite)", "what_changes": "the boundary", "about": "These values are gathered from the members' own records, and the series may have further members that aren't given here. A pair of members is compared in the methods that have both. The methods disagree on it if two put it in opposite orders, each by more than any stated margin, and it's otherwise too close to tell if one is within that margin. Signs are counted likewise. A percentage is null where the mean size is within the margin. Agreement between methods doesn't show that they're right.", "quantities": [{"quantity": "segregation energy, in eV: the guest's lowest form at the boundary less its lowest in the bulk, so negative where it's bound", "methods_and_checks": ["r²SCAN relaxations, from a learned potential's search, with the other methods as single points on those structures, scaled to their own lattices. They're at 0 K, with one guest in a small periodic cell. A guest is kept to its named sort of site, in the bulk too, though it may prefer another. In our tests on 6 cases in conducting compounds, twice the area moved the lowest segregation energy by 0.03 eV on average (3% of the mean size, and at most 0.05 eV), and the change in the work of separation by 0.02 eV on average (2% of the mean size, and at most 0.03 eV). Harder searches on other potentials found a form over 0.05 eV lower, in the bulk or at the boundary, in 1 of 20 random cases, and on the faces in 1 of 20. The wider cells were of NiAl, RuAl and TiN, the searches were in those, ZrN and TaN, and neither had a silicide or an antisite. Too few measurements could be compared to pass or fail our segregation energies in conducting compounds. Against the only one, a loosely measured free energy in NiAl, r²SCAN bound the guest too strongly, by 438% of the measured size."], "members": [{"member": "Σ3 (112)[1-10] symmetric tilt boundary", "r²SCAN": -0.22, "PBEsol": -0.24, "RPBE": -0.26}, {"member": "Σ9 (221)[1-10] symmetric tilt boundary", "r²SCAN": -0.81, "PBEsol": -0.72, "RPBE": -0.75}, {"member": "Σ11 (113)[1-10] symmetric tilt boundary", "r²SCAN": -0.36, "PBEsol": -0.38, "RPBE": -0.36}, {"member": "Σ5 (310)[001] symmetric tilt boundary", "r²SCAN": -1.34, "PBEsol": -1.25, "RPBE": -1.25}], "agreement": {"margin": 0.05, "all methods": {"on_each_member's_sign": {"agree": 4, "disagree": 0}, "on_each_pair's_order": {"agree": 6, "disagree": 0}}, "PBEsol against r²SCAN": {"on_each_member's_sign": {"agree": 4, "disagree": 0}, "on_each_pair's_order": {"agree": 6, "disagree": 0}, "mean_difference": 0.035, "mean_absolute_difference_as_percent_of_the_mean_size": 8.1, "mean_absolute_difference_in_changes_between_members_as_percent_of_their_mean_size": 11.5}, "RPBE against r²SCAN": {"on_each_member's_sign": {"agree": 4, "disagree": 0}, "on_each_pair's_order": {"agree": 6, "disagree": 0}, "mean_difference": 0.0275, "mean_absolute_difference_as_percent_of_the_mean_size": 7.0, "mean_absolute_difference_in_changes_between_members_as_percent_of_their_mean_size": 11.8}}}, {"quantity": "change in the ideal work of separation, in eV for each guest, when the boundary is parted into two free faces, with the guest in its lowest form on or just under either face", "methods_and_checks": ["r²SCAN relaxations, from a learned potential's search, with the other methods as single points on those structures, scaled to their own lattices. They're at 0 K, with one guest in a small periodic cell. A guest is kept to its named sort of site, in the bulk too, though it may prefer another. In our tests on 6 cases in conducting compounds, twice the area moved the lowest segregation energy by 0.03 eV on average (3% of the mean size, and at most 0.05 eV), and the change in the work of separation by 0.02 eV on average (2% of the mean size, and at most 0.03 eV). Harder searches on other potentials found a form over 0.05 eV lower, in the bulk or at the boundary, in 1 of 20 random cases, and on the faces in 1 of 20. The wider cells were of NiAl, RuAl and TiN, the searches were in those, ZrN and TaN, and neither had a silicide or an antisite. Too few measurements could be compared to pass or fail our changes to cohesion in conducting compounds. r²SCAN had the right sign for 0 of 2 guests that mechanical tests find to strengthen NiAl's boundaries, or for 2 of 2 with the guest left where the cut finds it. No other compound was checked."], "members": [{"member": "Σ3 (112)[1-10] symmetric tilt boundary", "note": "Relaxed again without the guest, the host of the lowest form on the faces ends in another form, 0.82 eV below the clean parted cell in r²SCAN. The guest's energies there count from that host. If it takes that form only once the guest has gone, they're too high by as much. In r²SCAN, on the faces, the cell without the guest is magnetic, which may be an artefact. So its faces are metastable, and the value of a guest that disturbs them is unsure by up to about 0.9 eV.", "r²SCAN": -1.99, "PBEsol": -1.89, "RPBE": -1.93}, {"member": "Σ9 (221)[1-10] symmetric tilt boundary", "r²SCAN": -1.2, "PBEsol": -1.09, "RPBE": -1.16}, {"member": "Σ11 (113)[1-10] symmetric tilt boundary", "note": "In r²SCAN, on the faces, the cell without the guest is magnetic, which may be an artefact. So its faces are metastable, and the value of a guest that disturbs them is unsure by up to about 0.6 eV.", "r²SCAN": -1.86, "PBEsol": -1.65, "RPBE": -1.76}, {"member": "Σ5 (310)[001] symmetric tilt boundary", "note": "In r²SCAN and RPBE, on the faces, the cell without the guest is magnetic, which may be an artefact. So its faces are metastable, and the value of a guest that disturbs them is unsure by up to about 0.6 eV. ", "r²SCAN": -1.17, "PBEsol": -1.09, "RPBE": -1.18}], "agreement": {"margin": 0.05, "all methods": {"on_each_member's_sign": {"agree": 4, "disagree": 0}, "on_each_pair's_order": {"agree": 5, "disagree": 0, "too_close_to_tell": 1}}, "PBEsol against r²SCAN": {"on_each_member's_sign": {"agree": 4, "disagree": 0}, "on_each_pair's_order": {"agree": 5, "disagree": 0, "too_close_to_tell": 1}, "mean_difference": 0.125, "mean_absolute_difference_as_percent_of_the_mean_size": 8.0, "mean_absolute_difference_in_changes_between_members_as_percent_of_their_mean_size": 12.8}, "RPBE against r²SCAN": {"on_each_member's_sign": {"agree": 4, "disagree": 0}, "on_each_pair's_order": {"agree": 5, "disagree": 0, "too_close_to_tell": 1}, "mean_difference": 0.0475, "mean_absolute_difference_as_percent_of_the_mean_size": 3.4, "mean_absolute_difference_in_changes_between_members_as_percent_of_their_mean_size": 11.2}}}]}